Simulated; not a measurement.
{"formula": "BiGaO3", "space_group": "P4mm", "property": "shifts of the vibrations at Γ with pressure", "method": {"name": "harmonic modes at Γ, from force constants by perturbation theory in r²SCAN, in cells with 2% less and more volume, with the shape and atoms relaxed", "program": "The DFT code, with our own scripts for the modes and their slopes", "known_error": "In our tests on 14 insulators without moments, half of 62 measured slopes, all under 10 cm⁻¹ per GPa, were met within 0.4, and nine in ten within 1.1."}, "notes": ["A Grüneisen parameter is −d ln ν/d ln V, and a slope is that times the frequency over the bulk modulus, both at zero pressure and 0 K.", "A line whose frequency is imaginary or zero is given no shift.", "Polar modes are taken at their transverse frequencies.", "In our tests, two codes' Grüneisen parameters differed by up to 0.15 for lines above 170 cm⁻¹, and mostly by up to 0.4 for those from 90 to 150, and none under 90 was compared.", "A negative frequency is an imaginary one.", "Wavevectors q are in the reciprocal axes of the conventional cell.", "The vibrations are calculated without spin–orbit coupling, which can shift them with such heavy atoms.", "The remaining notes are on the crystal's structure and ground state.", "With spin–orbit coupling a gap in r²SCAN is usually too narrow, so it needn't be nearer the real one than the gap without."], "caution": "Some of these results are doubtful; see the notes after them.", "structure": {"cell": {"a": 3.675, "c": 4.746}, "sites": [["Bi", "1a", 0, 0, 0], ["Ga", "1b", 0.5, 0.5, 0.4394], ["O", "1b", 0.5, 0.5, 0.8218], ["O", "2c", 0.5, 0, 0.2947]], "relaxed_in": "r²SCAN", "starting_structure": "a calculated one from the Open Quantum Materials Database"}, "values": {"highest_mode_slope_cm-1_per_GPa": 3.5, "highest_mode_gruneisen_parameter": 0.58, "least_gruneisen_parameter_of_modes_from_50_cm-1": 0.22, "modes": [{"frequency_cm-1": -45, "symmetry": "E", "allowed_in": "Raman and infrared", "gruneisen_parameter": null, "slope_cm-1_per_GPa": null, "kinetic_energy_and_motion": "O 52%, Bi 30%, Ga 17%"}, {"frequency_cm-1": 203, "symmetry": "E", "allowed_in": "Raman and infrared", "gruneisen_parameter": 0.93, "slope_cm-1_per_GPa": 1.8, "kinetic_energy_and_motion": "Ga 47%, O 47%"}, {"frequency_cm-1": 232, "symmetry": "A1", "allowed_in": "Raman and infrared", "gruneisen_parameter": 0.46, "slope_cm-1_per_GPa": 1.0, "kinetic_energy_and_motion": "Ga 50%, Bi 34%, O 15%"}, {"frequency_cm-1": 339, "symmetry": "B1", "allowed_in": "Raman", "gruneisen_parameter": 0.51, "slope_cm-1_per_GPa": 1.6, "kinetic_energy_and_motion": "O 100%"}, {"frequency_cm-1": 352, "symmetry": "E", "allowed_in": "Raman and infrared", "gruneisen_parameter": 1.09, "slope_cm-1_per_GPa": 3.6, "kinetic_energy_and_motion": "O 89%"}, {"frequency_cm-1": 420, "symmetry": "A1", "allowed_in": "Raman and infrared", "gruneisen_parameter": 0.22, "slope_cm-1_per_GPa": 0.8, "kinetic_energy_and_motion": "O 79%, Ga 20%"}, {"frequency_cm-1": 612, "symmetry": "E", "allowed_in": "Raman and infrared", "gruneisen_parameter": 1.48, "slope_cm-1_per_GPa": 8.4, "kinetic_energy_and_motion": "O 97%; stretches Ga–O"}, {"frequency_cm-1": 656, "symmetry": "A1", "allowed_in": "Raman and infrared", "gruneisen_parameter": 0.58, "slope_cm-1_per_GPa": 3.5, "kinetic_energy_and_motion": "O 91%; stretches Ga–O"}], "bulk_modulus_GPa": 108, "percent_change_of_axes_for_1_percent_of_volume": {"a": 0.18, "c": 0.65}}, "ground_state": {"method": "r²SCAN", "program": "dft", "energy_above_hull_meV_per_atom": 35, "magnetic_order": "none"}, "notes_on_the_results": {"notes": ["The lowest frequency is too near zero to tell whether the crystal would distort, since for such a vibration a real one under 56 cm⁻¹ can't be told from an imaginary one.", "Its harmonic spectrum, by frozen waves, has a mode of 57i cm⁻¹ at q = (1/4, 1/4, 0), so the crystal may distort at 0 K, and all of this is for the undistorted structure.", "The remaining notes are on the crystal's structure and ground state.", "Another structure of this formula, a measured one (COD 4002370) in space group Pcca, lies 19 meV per atom below the crystal.", "Without spin–orbit coupling, a wide gap in r²SCAN of an oxide of Bi is typically within about 10% of the measured edge of absorption."]}, "run_times": {"this_property": ["r²SCAN relaxation in a fixed cell, 5 runs (5 atoms, 588 k-points): from 7 s (2 steps) to 15 s (4 steps) on 4 vCPUs (AMD EPYC), summing to 53 s.", "r²SCAN DFPT Γ-point phonons with their ground state, 3 runs (5 atoms, 150 k-points): 30 to 31 s each on 4 vCPUs (Intel Xeon), summing to 92 s.", "Together these used 9.7 vCPU-minutes."]}}